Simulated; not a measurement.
{"material": "amorphous SiO₂/largely crystalline HfO₂ with an oxide layer of 75% W and 25% Y", "family": "dipole layers between amorphous silica and largely crystalline hafnia", "design": {"dopant": "Y", "codopant": "W", "share": 75}, "added_cations_1e14_per_cm2": {"W": 5.44, "Y": 1.81}, "method": "Learned potentials made this structure. NEP89 quenched the two films, and PET-MAD relaxed them, and then, with every mass set to 25 u, melted the middle of the stack at 5000 K, held it at 3200 K for 4.5 ps, cooled it to 1400 K in 9 ps and then to 100 K, and relaxed it. r²SCAN at 500 eV (PAW, Γ point, dipole correction) then relaxed it for up to 12 steps, towards 0.12 eV/Å. Atoms tagged 0 stayed where the potentials put them, and those tagged 2 moved as one body. The undoped stacks' and crystalline oxides' values were calculated beforehand in the DFT code, with the same PAW files. A threshold shift is the vacuum step of a blank, which is the same stack with a layer of HfO₂, less this stack's.", "check_against_measurements": "This method missed its check: for six elements, differences between mean shifts were 0.32 V off, where 0.25 was allowed and predicting no change gives 0.44. That supports a large change's direction, and not its size. The other quantities are unchecked. No measured shift was compared for W. Measured with Y alone, in other stacks: −0.14 V for 0.1 nm of its oxide, and −0.22 V for 0.7 nm (Zheng et al., IEEE Transactions on Electron Devices, 2022).", "limits": "There is no silicon channel, gate metal or fixed charge, and the layer was put at the interface by hand. The potentials have no explicit long-range electrostatics. PET-MAD's energies favour large dipoles more than r²SCAN's do, so it probably exaggerates differences between layers. The slab's free faces can set its gap. The melt's height is fixed by an assumed volume for each oxide, which the added thickness mostly repeats.", "note": "This is one small glass. Its step scatters from glass to glass by 0.6 to 1.2 V, depending on the layer, so only the mean of many is a prediction. A state's shares are as the DFT code divides it among the atoms, and another division would give other shares.", "zero_of_the_shifts": "The blank only adds HfO₂ to HfO₂, which should shift nothing, yet its vacuum step lies 0.26 ± 0.05 V from that of the stack with no layer, for an unknown cause. So the zero of these shifts is unsure by about that much, and those from the blank were mostly more negative than the measured ones. This layer's mean shift is negative from the blank and positive from the stack with no layer, so the calculation doesn't show which way it moves a threshold.", "threshold_shift_of_all_cells_V": {"mean": -0.235, "standard_error": 0.076, "cells": 127, "mean_from_the_stack_with_no_layer": 0.027}, "r2SCAN": {"vacuum_step_hafnia_less_silica_eV": -0.845, "slab_gap_eV": 2.187, "highest_filled_state_shares": {"Si": 0.0, "O": 0.94, "Hf": 0.06, "W": 0.0, "Y": 0.0}, "lowest_empty_state_shares": {"Si": 0.02, "O": 0.4, "Hf": 0.0, "W": 0.58, "Y": 0.0}, "threshold_shift_V": -1.177, "largest_force_left_eV_per_angstrom": 0.096, "dopants": {"W": {"effective_coordination_number": 4.59, "oxygen_bond_angstrom": 1.841, "share_of_its_oxygens_on_Si": 0.27, "share_of_its_oxygens_on_Hf": 0.42}, "Y": {"effective_coordination_number": 4.86, "oxygen_bond_angstrom": 2.238, "share_of_its_oxygens_on_Si": 0.45, "share_of_its_oxygens_on_Hf": 0.36}}, "Si_O_Si_bridges": 42, "oxygens_on_one_Si": 12, "O_O_bonds": 0}, "structure_from_the_learned_potentials": {"cell_angstrom": [10.5, 10.5, 30.0], "elements": "Si O Si O Si O Si Si O O O Si O Si O O O Si O O O O Si O Si O O O O Si O O O O O O Si Si Si Si Si O O O O O Si O O O O O O O O O Si O O O Si Si O O O Si O Si O O Si Si O O Hf Hf O O Hf O Hf O O O O Hf Hf O Hf O Hf O O Hf O O O O O Hf O Hf O O O O Hf O O O O Hf O O Hf O O Hf Hf O O Hf O Hf Hf O Hf O O O Hf O O O Hf O O O O O O Hf Hf O O O O O O O W O O O O O O O W O W W O O O O Y Y O O O W W", "tags": "01010000111111011111110110011001001011101000011110000010000101001101001012122112212112211222111221112121111122121111221112221212122122122212122211111111111111111111111111111", "positions_angstrom": [[3.743, 9.258, 7.176], [4.541, 3.808, 10.796], [0.996, 9.025, 6.334], [5.889, 5.193, 12.547], [5.669, 6.847, 7.342], [3.729, 0.395, 7.389], [1.188, 6.043, 6.015], [9.689, 3.949, 5.783], [2.863, 10.237, 15.265], [2.508, 0.072, 12.633], [8.445, 3.445, 13.185], [8.713, 1.28, 9.211], [9.743, 9.086, 12.043], [1.765, 5.378, 10.153], [6.398, 7.084, 8.767], [9.799, 6.844, 13.124], [3.583, 4.337, 13.69], [7.618, 3.43, 14.721], [0.263, 4.786, 9.887], [8.87, 10.42, 10.066], [1.015, 3.254, 16.207], [2.131, 5.272, 11.713], [3.985, 4.706, 6.136], [8.612, 1.002, 12.449], [2.086, 4.41, 13.08], [5.349, 4.508, 5.21], [6.988, 3.467, 7.044], [8.786, 2.5, 10.341], [2.869, 1.709, 10.375], [10.188, 5.199, 8.449], [9.614, 4.097, 7.411], [0.432, 0.974, 11.361], [8.946, 6.193, 8.734], [3.477, 3.138, 6.375], [1.679, 7.005, 9.839], [4.702, 2.614, 8.456], [6.006, 4.217, 11.268], [8.743, 7.842, 12.337], [3.661, 3.028, 9.707], [4.295, 1.884, 7.072], [8.142, 2.447, 11.868], [2.595, 9.152, 6.026], [4.532, 5.652, 7.386], [8.241, 4.316, 5.078], [0.747, 9.041, 7.945], [2.648, 4.263, 9.303], [1.806, 10.169, 14.064], [8.06, 7.242, 10.994], [9.74, 7.016, 15.809], [8.18, 1.117, 6.04], [0.695, 7.567, 5.668], [9.844, 1.242, 8.049], [0.072, 10.287, 5.846], [0.232, 5.026, 5.197], [1.773, 9.652, 10.325], [2.716, 5.594, 5.611], [6.854, 4.629, 5.893], [5.634, 1.477, 6.259], [7.288, 1.22, 8.451], [6.586, 2.743, 11.648], [9.772, 1.103, 6.398], [9.591, 0.082, 11.506], [5.046, 8.304, 6.839], [3.22, 8.6, 8.569], [6.974, 4.973, 10.199], [7.602, 6.389, 9.66], [6.85, 6.189, 6.402], [1.753, 8.517, 9.186], [0.929, 5.877, 7.626], [10.278, 2.436, 5.599], [1.985, 0.534, 11.152], [7.044, 1.832, 6.954], [5.207, 3.145, 19.159], [3.149, 3.107, 22.909], [2.827, 10.051, 17.217], [1.9, 6.599, 24.496], [6.004, 4.853, 24.919], [3.651, 2.077, 17.163], [0.299, 8.348, 19.213], [0.754, 4.85, 24.922], [1.901, 3.101, 24.496], [8.06, 9.736, 15.718], [8.399, 3.1, 22.91], [6.685, 9.503, 20.121], [6.231, 5.046, 17.685], [9.812, 8.349, 23.391], [7.151, 3.101, 24.496], [7.371, 1.509, 20.198], [1.332, 3.188, 21.123], [0.756, 8.35, 24.916], [4.563, 8.353, 23.391], [5.678, 10.103, 23.106], [4.526, 5.193, 21.252], [5.843, 5.01, 19.777], [6.98, 6.849, 19.646], [0.756, 1.351, 24.919], [8.398, 6.604, 22.909], [9.703, 1.573, 21.282], [3.149, 4.479, 17.724], [8.457, 10.229, 20.721], [3.197, 4.854, 24.868], [5.058, 3.683, 16.938], [0.426, 6.598, 23.106], [4.674, 1.015, 21.16], [4.26, 8.352, 21.269], [9.383, 8.231, 21.21], [3.075, 10.151, 20.851], [5.465, 9.091, 15.071], [0.428, 3.101, 23.105], [3.147, 10.1, 22.908], [1.775, 8.526, 20.57], [9.813, 4.849, 23.393], [2.006, 4.976, 21.046], [7.187, 4.755, 21.267], [5.57, 1.164, 19.4], [1.037, 3.328, 19.094], [8.448, 1.355, 24.867], [1.899, 10.1, 24.493], [5.845, 8.324, 18.739], [9.633, 6.73, 18.961], [8.985, 1.281, 17.522], [9.813, 1.352, 23.392], [6.005, 1.351, 24.921], [7.149, 6.602, 24.495], [8.412, 3.186, 20.735], [3.198, 8.351, 24.866], [3.107, 6.627, 20.76], [3.197, 1.353, 24.861], [9.602, 9.882, 19.222], [8.445, 4.852, 24.864], [4.563, 4.852, 23.392], [9.867, 4.631, 21.294], [8.448, 8.352, 24.868], [8.397, 10.103, 22.91], [8.628, 6.314, 20.708], [5.677, 3.102, 23.107], [3.148, 6.602, 22.909], [6.006, 8.354, 24.918], [2.041, 1.351, 20.835], [0.424, 10.1, 23.106], [3.967, 8.105, 17.242], [4.565, 1.351, 23.39], [7.151, 10.102, 24.497], [5.677, 6.603, 23.104], [6.053, 3.788, 14.948], [8.67, 4.231, 15.628], [6.432, 10.277, 17.784], [4.074, 7.03, 13.668], [7.668, 8.324, 13.439], [1.168, 5.341, 14.133], [4.93, 5.644, 14.134], [6.977, 7.732, 17.057], [0.482, 0.494, 14.369], [8.351, 4.317, 19.101], [6.392, 2.15, 17.101], [6.544, 6.461, 14.825], [1.518, 1.045, 17.805], [1.982, 6.626, 18.789], [1.938, 2.784, 17.625], [4.051, 10.153, 18.956], [6.936, 8.282, 15.217], [7.596, 0.81, 16.674], [1.294, 3.049, 13.053], [4.322, 5.528, 15.948], [7.91, 1.826, 15.026], [1.319, 8.952, 17.615], [8.317, 5.65, 17.372], [10.334, 2.463, 14.486], [1.884, 6.725, 16.097], [4.484, 6.581, 19.076], [1.274, 8.524, 14.084], [3.09, 6.461, 17.386], [0.48, 6.968, 14.577]]}, "structure_after_r2SCAN": {"cell_angstrom": [10.5, 10.5, 30.0], "elements": "Si O Si O Si O Si Si O O O Si O Si O O O Si O O O O Si O Si O O O O Si O O O O O O Si Si Si Si Si O O O O O Si O O O O O O O O O Si O O O Si Si O O O Si O Si O O Si Si O O Hf Hf O O Hf O Hf O O O O Hf Hf O Hf O Hf O O Hf O O O O O Hf O Hf O O O O Hf O O O O Hf O O Hf O O Hf Hf O O Hf O Hf Hf O Hf O O O Hf O O O Hf O O O O O O Hf Hf O O O O O O O W O O O O O O O W O W W O O O O Y Y O O O W W", "tags": "01010000111111011111110110011001001011101000011110000010000101001101001012122112212112211222111221112121111122121111221112221212122122122212122211111111111111111111111111111", "positions_angstrom": [[3.743, 9.258, 7.176], [4.6, 3.786, 10.792], [0.996, 9.025, 6.334], [6.078, 5.243, 12.421], [5.669, 6.847, 7.342], [3.729, 0.395, 7.389], [1.188, 6.043, 6.015], [9.689, 3.949, 5.783], [3.16, 10.203, 15.042], [2.66, 0.08, 12.486], [8.69, 3.434, 13.026], [8.718, 1.255, 9.194], [9.889, 9.044, 11.915], [1.804, 5.42, 10.128], [6.398, 7.084, 8.767], [10.032, 6.812, 13.002], [3.83, 4.46, 13.628], [7.964, 3.444, 14.59], [0.306, 4.8, 9.879], [8.915, 10.385, 10.013], [1.454, 3.172, 15.976], [2.274, 5.338, 11.66], [3.985, 4.706, 6.136], [8.6, 0.924, 12.36], [2.352, 4.418, 12.995], [5.349, 4.508, 5.21], [6.988, 3.467, 7.044], [8.843, 2.48, 10.287], [2.857, 1.764, 10.294], [10.188, 5.199, 8.449], [9.614, 4.097, 7.411], [0.453, 1.004, 11.379], [8.946, 6.193, 8.734], [3.477, 3.138, 6.375], [1.657, 7.045, 9.833], [4.702, 2.614, 8.456], [6.089, 4.189, 11.202], [8.92, 7.794, 12.276], [3.68, 3.068, 9.69], [4.295, 1.884, 7.072], [8.23, 2.408, 11.812], [2.595, 9.152, 6.026], [4.532, 5.652, 7.386], [8.241, 4.316, 5.078], [0.747, 9.041, 7.945], [2.709, 4.328, 9.272], [2.022, 10.144, 13.928], [8.122, 7.185, 10.992], [10.042, 7.092, 15.665], [8.18, 1.117, 6.04], [0.695, 7.567, 5.668], [9.844, 1.242, 8.049], [0.072, 10.287, 5.846], [0.232, 5.026, 5.197], [1.748, 9.732, 10.248], [2.716, 5.594, 5.611], [6.854, 4.629, 5.893], [5.634, 1.477, 6.259], [7.288, 1.22, 8.451], [6.676, 2.742, 11.642], [9.772, 1.103, 6.398], [9.642, 0.049, 11.452], [5.046, 8.304, 6.839], [3.22, 8.6, 8.569], [7.011, 4.921, 10.083], [7.613, 6.379, 9.65], [6.85, 6.189, 6.402], [1.749, 8.546, 9.182], [0.929, 5.877, 7.626], [10.278, 2.436, 5.599], [2.008, 0.594, 11.092], [7.044, 1.832, 6.954], [5.679, 3.149, 18.959], [3.877, 3.096, 22.637], [3.369, 10.076, 16.978], [2.628, 6.587, 24.223], [6.731, 4.842, 24.647], [4.113, 1.994, 16.897], [0.901, 8.315, 19.036], [1.481, 4.838, 24.649], [2.628, 3.09, 24.223], [8.557, 9.724, 15.574], [9.126, 3.089, 22.637], [7.412, 9.447, 20.108], [6.724, 4.99, 17.445], [10.54, 8.338, 23.119], [7.878, 3.09, 24.224], [8.012, 1.528, 19.963], [1.907, 3.108, 20.813], [1.484, 8.338, 24.643], [5.29, 8.342, 23.119], [6.405, 10.091, 22.833], [5.175, 5.194, 21.021], [6.462, 4.971, 19.545], [7.508, 6.827, 19.509], [1.483, 1.34, 24.646], [9.125, 6.593, 22.636], [10.421, 1.616, 21.004], [3.56, 4.356, 17.552], [9.158, 10.274, 20.477], [3.924, 4.843, 24.595], [5.484, 3.627, 16.785], [1.154, 6.586, 22.833], [5.334, 0.99, 20.919], [5.058, 8.317, 20.79], [10.116, 8.221, 20.95], [3.724, 10.146, 20.583], [5.865, 9.329, 15.155], [1.156, 3.09, 22.833], [3.874, 10.089, 22.635], [2.468, 8.494, 20.367], [10.541, 4.838, 23.12], [2.651, 4.872, 20.773], [7.799, 4.716, 21.091], [6.202, 1.223, 19.15], [1.419, 3.272, 18.846], [9.175, 1.343, 24.595], [2.627, 10.088, 24.22], [6.288, 8.368, 18.938], [10.152, 6.759, 18.704], [9.569, 1.386, 17.246], [10.541, 1.34, 23.119], [6.732, 1.34, 24.648], [7.876, 6.591, 24.222], [9.044, 3.208, 20.502], [3.925, 8.34, 24.594], [3.688, 6.53, 20.489], [3.925, 1.342, 24.588], [10.239, 9.884, 18.958], [9.172, 4.841, 24.592], [5.29, 4.841, 23.12], [10.503, 4.645, 21.01], [9.176, 8.341, 24.595], [9.125, 10.092, 22.638], [9.224, 6.303, 20.467], [6.404, 3.09, 22.834], [3.875, 6.59, 22.636], [6.733, 8.343, 24.646], [2.716, 1.332, 20.495], [1.152, 10.089, 22.833], [4.322, 8.056, 16.985], [5.293, 1.34, 23.117], [7.879, 10.09, 24.224], [6.404, 6.592, 22.832], [6.402, 3.785, 14.81], [9.048, 4.268, 15.433], [7.179, 10.272, 17.79], [4.371, 7.14, 13.599], [7.903, 8.336, 13.394], [1.318, 5.239, 14.036], [5.229, 5.746, 14.027], [7.336, 7.754, 16.952], [0.71, 0.471, 14.272], [8.8, 4.402, 18.913], [6.833, 2.063, 17.01], [6.793, 6.549, 14.712], [2.042, 0.997, 17.647], [2.445, 6.557, 18.615], [2.388, 2.747, 17.402], [4.714, 10.136, 18.705], [7.263, 8.373, 15.215], [8.138, 0.798, 16.537], [1.675, 3.0, 12.896], [4.69, 5.51, 15.86], [8.276, 1.848, 14.897], [1.891, 8.965, 17.45], [8.747, 5.715, 17.168], [10.678, 2.485, 14.335], [2.21, 6.666, 15.898], [4.975, 6.474, 18.802], [1.536, 8.49, 13.905], [3.499, 6.456, 17.15], [0.761, 6.938, 14.432]]}, "run_times": ["melt and quench of 2 cells with the learned potential PET-MAD, 64 runs (173 atoms): 2,105 to 6,368 s each on 4 vCPUs (AMD EPYC, Intel Xeon).", "r²SCAN relaxation, 128 runs (173 atoms): 142 to 796 s each on 16 vCPUs (AMD EPYC, Intel Xeon).", "HSE06 single point, 4 runs (173 atoms): 520 to 941 s each on 16 vCPUs (AMD EPYC, Intel Xeon)."]}